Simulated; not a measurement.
{"formula": "Pb2SnCl6", "space_group": "P4_2/mnm", "property": "refractive index and optical absorption", "method": {"name": "r²SCAN+rVV10 by independent particles, moved to HSE06's gap, without excitons, local fields, phonons or spin–orbit coupling", "program": "dft", "known_error": "In our tests on 54 crystals with direct gaps over 1.2 eV, it missed the refractive index measured below the gap by 3% on average, while Abbe numbers were about a quarter too high, and absorption near the edge was often only half the measured."}, "notes": ["If p, d or f levels of Pb form a band edge, spin–orbit coupling mixes them, which can brighten a weak or forbidden transition, though not one that parity forbids, and can shrink the spread between polarisations.", "The onsets share the error of HSE06's gap. In our tests on ten halides of Tl or Pb, HSE06 without spin–orbit coupling missed the measured gap by 0.3 eV on average, either way.", "In our tests on five halides of Tl or Pb, HSE06's gap with the coupling was 0.4 to 1.0 eV narrower than the measured one.", "The remaining notes are on the crystal's structure and ground state.", "Without spin–orbit coupling, the gap in r²SCAN+rVV10 of a halide of Tl or Pb is typically about 10% too narrow.", "With spin–orbit coupling a gap in r²SCAN+rVV10 is usually too narrow, so it needn't be nearer the real one than the gap without."], "caution": "Some of these results are doubtful; see the notes after them.", "structure": {"cell": {"a": 6.676, "c": 13.097}, "sites": [["Pb", "4e", 0, 0, 0.3337], ["Sn", "2a", 0, 0, 0], ["Cl", "4f", 0.2981, 0.2981, 0], ["Cl", "8j", 0.3033, 0.3033, 0.3359]], "relaxed_in": "r²SCAN+rVV10", "starting_structure": "a calculated one from the Alexandria database"}, "values": {"refractive_index_at_long_wavelengths": 2.04, "electronic_permittivity": 4.17, "refractive_index_at_589_nm": 2.14, "refractive_index_at_589_nm_by_polarisation": {"across c": 2.14, "along c": 2.13}, "birefringence_at_long_wavelengths": 0.008, "birefringence_at_589_nm": 0.012, "abbe_number": 14, "onset_of_direct_absorption_at_1_per_μm_eV": 3.49, "onset_above_band_gap_eV": 0.21, "onset_of_direct_absorption_at_10_per_μm_eV": 3.79, "direct_absorption_at_589_nm_per_μm": 0, "efficiency_of_an_ideal_solar_cell_0.5_μm_thick_by_direct_absorption_percent": 1.2}, "ground_state": {"method": "r²SCAN+rVV10", "program": "dft", "energy_above_hull_meV_per_atom": 84, "magnetic_order": "none"}, "notes_on_the_results": {"notes": ["Every transition is moved up by 0.52 eV, which makes the least direct gap 3.27 eV, as in HSE06. That is also its band gap.", "The transition across r²SCAN+rVV10's least direct gap, at Γ, is forbidden or nearly so: its Kane energy 2|p|²/m is under 0.01 eV. The first transition at that point whose mean Kane energy is 1 eV or more lies 0.19 eV higher.", "Some polarisation reaches 1 per μm at 3.47 eV, and at 3.85 eV all of them do, a spread of 0.38 eV. By axis, it is first reached at 3.47 eV across c and 3.85 eV along c.", "Up to 10 eV, the mean ε₂, smoothed by 0.1 eV, has peaks of 3.1 at 4.0 eV and 8.7 at 6.3 eV.", "Spin–orbit coupling, which is left out, narrows the least direct gap by 0.57 eV, and may move the onsets by as much. The Abbe number would be lower, with the edge so near to blue light. A solar cell's efficiency could be far from this one."]}, "run_times": {"this_property": ["HSE06 single point with band energies (18 atoms, 18 k-points, bands at 4 k-points): 27 s on 16 vCPUs (Intel Xeon).", "r²SCAN+rVV10 single point with independent-particle optics (18 atoms, 36 k-points, 18-point k-mesh for the optics, 185 bands, k·p interpolation between the k-points): 2.2 min on 4 vCPUs (Intel Xeon).", "r²SCAN+rVV10 single point with independent-particle optics (18 atoms, 36 k-points, 1 k-point for the optics, 42 empty bands): 59 s on 4 vCPUs (Intel Xeon).", "Together these used 20 vCPU-minutes."]}}